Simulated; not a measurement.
{"formula": "CsCu2SnCl8", "space_group": "P-1", "property": "magnetic ground state among collinear orders", "method": {"name": "r²SCAN+rVV10", "program": "dft", "known_error": "On insulators without a U in our tests, it told rightly whether a magnet has a net moment or is an antiferromagnet in 124 of 135, missed measured ordered moments by 0.4 μB on average, and gave an order to 9 of 22 that really have none. Its competing phases and elements may have used any of our builds. Put on one zero, their energies agreed within 0.13 meV per atom in nine of ten, but about one magnetic run in fifty ended in another state."}, "notes": ["The moments are spins alone, and a site's is that within a sphere whose radius is about 0.4 of its atom's shortest bond.", "A label such as Cl4 counts that element's sites, in the structure's order.", "The values with spin–orbit coupling rest on a further run, with no atom moved and the spins started along c. All the others leave it out.", "r²SCAN binds monovalent Cu in halides too weakly against divalent Cu and the metal, by 0.3 to 0.5 eV for each Cu atom in our tests against measurement. So it makes the real CuCl, CuBr and CuI unstable, and halides with less Cu too stable.", "Without a U, the gap in r²SCAN+rVV10 of a compound with moments on an open d shell can be several times too narrow."], "caution": "Some of these results are doubtful; see the notes after them.", "values": {"magnetic_order": "antiferromagnetic", "kind_of_order_is_decided_in_this_method": false, "net_moment_μB_per_formula_unit": 0.0, "site_moments_μB": {"Cu": [0.33, -0.33], "Cl4": [0.1, -0.1]}, "with_spin_orbit": {"sizes_of_spin_moments_μB": {"Cu": 0.33}}, "without_it_on_the_same_k_points": {"sizes_of_spin_moments_μB": {"Cu": 0.33}}, "list_of_orders": [{"order": "the ground state's order (spins opposed in none of the Cu–Cu pairs at 3.11 Å, all at 5.45 Å, all at 5.84 Å and none at 6.56 Å)", "energy_meV_per_magnetic_atom": -0.5}, {"order": "spins opposed in none of the Cu–Cu pairs at 3.11 Å, all at 5.45 Å, none at 5.84 Å and none at 6.56 Å", "energy_meV_per_magnetic_atom": -0.3}, {"order": "spins opposed in none of the Cu–Cu pairs at 3.11 Å, all at 5.45 Å, none at 5.84 Å and all at 6.56 Å", "energy_meV_per_magnetic_atom": -0.3}, {"order": "spins opposed in none of the Cu–Cu pairs at 3.11 Å, none at 5.45 Å, all at 5.84 Å and all at 6.56 Å", "energy_meV_per_magnetic_atom": -0.1}, {"order": "parallel spins", "energy_meV_per_magnetic_atom": 0}, {"order": "spins opposed in all of the Cu–Cu pairs at 3.11 Å, none at 5.45 Å, none at 5.84 Å and none at 6.56 Å", "energy_meV_per_magnetic_atom": 73}]}, "structure": {"cell": {"a": 6.659, "b": 6.133, "c": 8.781, "alpha": 64.23, "beta": 84.12, "gamma": 71.87}, "sites": [["Cs", "1a", 0, 0, 0], ["Cu", "2i", 0.4361, 0.0359, 0.1647], ["Sn", "1b", 0, 0, 0.5], ["Cl", "2i", 0.1404, 0.2875, 0.2336], ["Cl", "2i", 0.2144, 0.6532, 0.447], ["Cl", "2i", 0.3016, 0.9631, 0.6656], ["Cl", "2i", 0.4351, 0.3067, 0.8847]], "relaxed_in": "r²SCAN+rVV10", "starting_structure": "a calculated one from the Alexandria database"}, "ground_state": {"method": "r²SCAN+rVV10", "program": "dft", "energy_above_hull_meV_per_atom": 75}, "notes_on_the_results": {"notes": ["By their coarse meshes of k-points, the list's energies can be several meV off.", "The crystal's relaxation moved far from the starting structure.", "The crystal's strongest bonds, judged by their lengths, formed layers before its relaxation, and now form a three-dimensional network.", "The magnetic order is undecided, since the lowest states are too close to rank with confidence. One of them has a net moment of 1.0 μB per formula unit, and the values are for another. Spins are parallel out to 3.11 Å, and opposed in all of the Cu–Cu pairs at 5.45 Å and in all at 5.84 Å. The spins form alternating (1 −1 1) layers, 2.9 Å apart.", "This is the lowest state found from 23 collinear starts. The list's distances and energies, per Cu, are from rougher runs with fewer k-points, on the structure relaxed from parallel spins. With the full k-points, and relaxed only where that promised a gain, this state lies 0.5 meV per Cu below parallel spins. Relaxing this order promised next to no gain, so its structure is the one to which the parallel start relaxed. The gap depends on the order: in r²SCAN+rVV10 and on the same k-points, another state, with a net moment of 1.0 μB per formula unit, has a gap that is 0.12 eV narrower. The list leaves out further states, from 0.0 up. In the list, the state at +73 is a metal."]}}